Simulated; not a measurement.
{"formula": "LaMg2Pt", "space_group": "Cmcm", "property": "relaxed structure and formation energy", "method": {"name": "r²SCAN", "program": "our DFT code", "known_error": "On alloys and other crystals with few anions or none in our tests, it missed measured formation enthalpies by 0.05 eV per atom and volumes by 1.5% on average. Its competing phases and elements may have used any of our builds. Put on one zero, their energies agreed within 0.13 meV per atom in nine of ten, but about one magnetic run in fifty ended in another state."}, "notes": ["A learned potential took the relaxation's first steps, and DFT finished it. No distortion of lower symmetry was looked for, except any that an order of spins or orbitals brings, so the crystal may be unstable against one.", "The values with spin–orbit coupling rest on a further run, with no atom moved. All the others leave it out. In our tests on six compounds, our DFT code and VASP differed by 0.01 eV per atom on average in the coupling's effect on the formation energy.", "The hull is built from a list of measured and predicted phases of these elements, in the same method. Most of those were relaxed by a learned potential and then loosely by DFT, which in a few left the potential's cell as it was.", "In our tests the cohesive energies of 22 transition metals missed by 0.4 eV per atom on average, and a compound carries its elements' errors in proportion.", "The states at the Fermi level are averaged over about 0.1 eV.", "The formation energy is relative to double hcp La, hcp Mg and fcc Pt.", "Our list of phases has no other structure of this formula, so none was compared."], "values": {"formation_energy_eV_per_atom": -0.753, "energy_above_hull_meV_per_atom": 0, "cohesive_energy_eV_per_atom": 4.01, "band_gap_eV": 0.0, "states_at_fermi_level_per_eV_per_atom": 0.52, "unenhanced_sommerfeld_coefficient_mJ_per_K2_per_mol_of_atoms": 1.22, "density_g_per_cm3": 6.77, "volume_Å3_per_atom": 23.46, "magnetic_order": "none", "formation_energy_with_spin_orbit_eV_per_atom": -0.738, "band_gap_with_spin_orbit_eV": 0.0, "states_at_fermi_level_with_spin_orbit_per_eV_per_atom": 0.49, "dimensions_of_bonding": 3, "is_polar": false, "nearest_neighbours_Å": {"Mg–Pt": 2.79, "La–Pt": 2.99}, "neighbours": {"La": "3 Pt (1 at 2.99 and 2 at 3.11 Å) and 10 Mg (2 at 3.38, 4 at 3.48 and 4 at 3.52 Å)", "Mg": "3 Pt (2 at 2.79 and 1 at 2.82 Å), 4 Mg (2 at 3.05, 1 at 3.25 and 1 at 3.40 Å) and 5 La (1 at 3.38, 2 at 3.48 and 2 at 3.52 Å)", "Pt": "6 Mg (4 at 2.79 and 2 at 2.82 Å) and 3 La (1 at 2.99 and 2 at 3.11 Å)"}, "lowest_mixture_of_other_formulas": [{"formula": "LaMgPt", "space_group": "P-62m", "share_of_atoms": 0.679, "formation_energy_eV_per_atom": -0.959, "structure_is_by_analogy": true}, {"formula": "La2Mg17", "space_group": "P6_3/mmc", "share_of_atoms": 0.226, "formation_energy_eV_per_atom": -0.093, "structure_is_from": "the Materials Project"}, {"formula": "Mg3Pt", "space_group": "P6_3cm", "share_of_atoms": 0.095, "formation_energy_eV_per_atom": -0.62, "structure_is_from": "the Materials Project"}], "energy_above_that_mixture_meV_per_atom": -22}, "structure": {"cell": {"a": 4.31, "b": 10.463, "c": 8.325}, "sites": [["La", "4c", 0, 0.0602, 0.25], ["Mg", "8f", 0, 0.3436, 0.0549], ["Pt", "4c", 0, 0.7745, 0.25]], "relaxed_in": "r²SCAN", "before_relaxation": {"source": "a calculated one from the Open Quantum Materials Database", "space_group": "Cmcm", "cell": {"a": 4.294, "b": 10.467, "c": 8.345}, "sites": [["La", "4c", 0, 0.0611, 0.25], ["Mg", "8f", 0, 0.3458, 0.0545], ["Pt", "4c", 0, 0.7734, 0.25]]}}, "notes_on_the_results": {"notes": ["The relaxed crystal is itself among the listed phases, one built by analogy with a form of LaMg₂Pd.", "No lower state came from starting with parallel or opposed spins."]}, "run_times": {"relaxation_and_ground_state": ["The learned potential PET-MAD, first guess at the structure, which DFT may not use (8 atoms): 11 s on 4 vCPUs (AMD EPYC).", "Our DFT code, r²SCAN single point, 8 runs (8 atoms): from 11 s (256 k-points, light settings) to 29 s (240 k-points, spin-polarised, light settings) on 4 vCPUs (AMD EPYC), summing to 2.5 min.", "Our DFT code, r²SCAN single point, 4 runs (16 atoms, spin-polarised, light settings): from 16 s (120 k-points) to 20 s (128 k-points) on 16 vCPUs (AMD EPYC), summing to 73 s.", "Our DFT code, r²SCAN relaxation (8 atoms, 240 k-points, 5 steps): 10 s on 16 vCPUs (AMD EPYC).", "Our DFT code, r²SCAN single point with band energies (8 atoms, 240 k-points, bands at 222 k-points): 13 s on 16 vCPUs (Intel Xeon).", "Our DFT code, r²SCAN single point with density of states (8 atoms, 108 k-points, 864-point k-mesh for the density of states): 23 s on 4 vCPUs (AMD EPYC).", "Our DFT code, r²SCAN+SOC single point with density of states (8 atoms, 108 k-points, 864-point k-mesh for the density of states): 21 s on 16 vCPUs (AMD EPYC).", "Together these used 43 vCPU-minutes."]}}